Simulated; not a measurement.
{"material": "amorphous SiO₂/largely crystalline HfO₂ with an oxide layer of 75% Ge and 25% Gd", "family": "dipole layers between amorphous silica and largely crystalline hafnia", "design": {"dopant": "Gd", "codopant": "Ge", "share": 75}, "added_cations_1e14_per_cm2": {"Gd": 1.81, "Ge": 5.44}, "method": "Learned potentials made this structure. NEP89 quenched the two films, and PET-MAD relaxed them, and then, with every mass set to 25 u, melted the middle of the stack at 5000 K, held it at 3200 K for 4.5 ps, cooled it to 1400 K in 9 ps and then to 100 K, and relaxed it. r²SCAN in VASP at 420 eV (PAW, Γ point, dipole correction) then relaxed it for up to 12 steps, towards 0.12 eV/Å. Atoms tagged 0 stayed where the potentials put them, and those tagged 2 moved as one body. A threshold shift is the vacuum step of a blank, which is the same stack with a layer of HfO₂, less this stack's. The learned potential is poor for open 4f shells, so it melted Y in place of Gd, and only the DFT relaxation tells the two apart. There Gd is trivalent, with its 4f electrons held in the core, so their levels are left out of the gap. Our DFT code has no PAW file of Eu, Gd or Yb with 4f in the core, so VASP calculated these cells. The undoped ones are our DFT code's.", "check_against_measurements": "This method missed its check: for six elements, differences between mean shifts were 0.32 V off, where 0.25 was allowed and predicting no change gives 0.44. That supports a large change's direction, and not its size. The other quantities are unchecked. Measured with Gd alone, in other stacks: about −0.35 V from a cap of unknown dose, though +0.11 V without the gate's silicon overlayer (Caraveo-Frescas et al., Applied Physics Letters, 2012). No measured shift was compared for Ge.", "limits": "There is no silicon channel, gate metal or fixed charge, and the layer was put at the interface by hand. The potentials have no explicit long-range electrostatics. PET-MAD's energies favour large dipoles more than r²SCAN's do, so it probably exaggerates differences between layers. The slab's free faces can set its gap. The melt's height is fixed by an assumed volume for each oxide, which the added thickness mostly repeats.", "note": "This is one small glass. Its step scatters from glass to glass by 0.6 to 1.2 V, depending on the layer, so only the mean of many is a prediction. A state's shares are of its weight inside VASP's PAW spheres, and another division would give other shares.", "zero_of_the_shifts": "The blank only adds HfO₂ to HfO₂, which should shift nothing, yet its vacuum step lies 0.26 ± 0.05 V from that of the stack with no layer, for an unknown cause. So the zero of these shifts is unsure by about that much, and those from the blank were mostly more negative than the measured ones. This layer's mean shift is negative from the blank and positive from the stack with no layer, so the calculation doesn't show which way it moves a threshold.", "threshold_shift_of_all_cells_V": {"mean": -0.176, "standard_error": 0.08, "cells": 125, "mean_from_the_stack_with_no_layer": 0.092}, "r2SCAN": {"vacuum_step_hafnia_less_silica_eV": -1.895, "slab_gap_eV": 4.29, "highest_filled_state_shares": {"O": 0.94, "Si": 0.0, "Hf": 0.05, "Ge": 0.01, "Gd": 0.0}, "lowest_empty_state_shares": {"O": 0.37, "Si": 0.0, "Hf": 0.34, "Ge": 0.22, "Gd": 0.07}, "threshold_shift_V": 0.371, "largest_force_left_eV_per_angstrom": 0.184, "dopants": {"Gd": {"effective_coordination_number": 6.04, "oxygen_bond_angstrom": 2.326, "share_of_its_oxygens_on_Si": 0.23, "share_of_its_oxygens_on_Hf": 1.0}, "Ge": {"effective_coordination_number": 3.97, "oxygen_bond_angstrom": 1.761, "share_of_its_oxygens_on_Si": 0.39, "share_of_its_oxygens_on_Hf": 0.57}}, "Si_O_Si_bridges": 40, "oxygens_on_one_Si": 16, "O_O_bonds": 0}, "structure_from_the_learned_potentials": {"cell_angstrom": [10.5, 10.5, 29.0], "elements": "O Si Si O O O Si O O O O Si O Si Si O Si Si O O O Si Si O O O O O O O O O Si O O O Si Si O O O Si O O O O Si O Si O Si O O O O Si O O Si Si O O Si Si O O Si O Si O O O Hf O O Hf O O Hf O O O Hf Hf Hf O O Hf O O Hf O O Hf O O O Hf O O O O O O Hf Hf O O O O O O O O O O O Hf Hf O O O O O O Hf Hf O O Hf O O Hf Hf Hf O O O O Hf O Hf Hf Hf Ge O O O O Gd Ge Gd O Ge O O O O O Ge O O O Ge O O Ge", "tags": "11011110011110101111101110110111100101000000001100000110011111001001000012212211222112212211122211111112211121121222122111212212221122222111122111111111111111111111111", "positions_angstrom": [[1.138, 2.367, 9.611], [2.036, 8.314, 9.308], [0.545, 3.571, 8.722], [1.488, 1.66, 12.076], [10.499, 4.544, 9.871], [8.552, 0.219, 12.992], [5.469, 3.171, 13.124], [4.433, 6.752, 5.136], [5.133, 9.379, 5.631], [6.227, 8.915, 9.194], [4.831, 5.478, 9.35], [9.668, 5.609, 10.711], [10.467, 10.315, 14.801], [8.955, 9.348, 6.772], [5.352, 7.459, 15.313], [5.259, 4.156, 5.191], [0.654, 7.875, 11.937], [9.344, 9.62, 13.877], [2.067, 8.022, 12.712], [6.562, 6.361, 15.125], [9.506, 2.449, 11.469], [8.358, 6.497, 8.026], [4.254, 9.875, 11.085], [5.875, 4.565, 12.371], [4.036, 2.562, 12.624], [4.256, 7.725, 7.573], [8.94, 6.513, 9.542], [0.19, 6.351, 11.702], [6.817, 6.023, 7.949], [6.678, 2.148, 12.7], [8.46, 9.001, 10.509], [8.305, 8.887, 14.908], [6.095, 0.058, 9.216], [9.848, 2.943, 7.748], [9.446, 10.3, 7.986], [2.058, 6.212, 14.742], [4.066, 5.213, 5.569], [2.896, 1.421, 12.876], [5.896, 3.523, 7.602], [5.955, 1.586, 5.676], [10.474, 4.151, 5.459], [6.244, 3.152, 6.056], [1.408, 8.662, 7.809], [2.59, 8.597, 5.568], [10.284, 9.016, 5.846], [8.441, 7.936, 7.346], [6.964, 5.125, 11.335], [10.24, 0.33, 10.375], [6.064, 0.06, 6.29], [7.864, 3.404, 5.869], [1.165, 8.214, 6.276], [2.559, 4.74, 5.122], [1.379, 4.453, 7.625], [7.565, 0.707, 9.501], [3.448, 10.497, 12.327], [1.242, 4.994, 6.073], [0.971, 6.608, 6.105], [2.551, 6.756, 9.197], [0.364, 1.72, 10.914], [8.945, 10.299, 9.577], [5.023, 0.583, 10.296], [6.942, 4.234, 9.954], [9.262, 3.897, 6.534], [3.867, 6.323, 8.362], [3.26, 9.185, 9.968], [5.434, 0.229, 7.79], [4.122, 8.143, 5.975], [0.858, 8.421, 10.416], [6.134, 4.733, 8.663], [9.126, 5.378, 7.175], [7.634, 10.082, 6.133], [3.843, 5.244, 7.168], [1.536, 0.325, 15.804], [5.572, 7.678, 22.062], [5.571, 10.401, 21.868], [5.692, 4.751, 16.212], [9.072, 7.677, 22.06], [7.324, 5.191, 23.823], [2.057, 4.848, 19.74], [7.232, 3.669, 19.665], [9.074, 10.401, 21.869], [0.321, 2.751, 23.873], [9.072, 3.898, 23.45], [8.995, 4.766, 19.739], [10.4, 7.567, 18.554], [3.821, 5.192, 23.823], [9.07, 2.427, 22.06], [7.341, 1.986, 18.426], [3.821, 8.0, 23.875], [7.321, 2.75, 23.878], [7.571, 9.791, 16.636], [2.302, 3.005, 18.44], [7.08, 1.15, 20.276], [9.073, 9.148, 23.452], [0.322, 8.0, 23.874], [0.323, 10.442, 23.825], [0.355, 1.967, 16.5], [0.407, 2.051, 18.593], [5.304, 2.861, 17.935], [5.549, 5.748, 18.054], [7.348, 6.127, 20.303], [5.903, 8.647, 16.274], [3.714, 6.276, 20.115], [0.321, 5.192, 23.823], [2.072, 3.898, 23.449], [9.193, 3.026, 15.989], [9.043, 0.616, 18.715], [6.27, 0.175, 18.036], [7.322, 10.44, 23.825], [4.028, 9.069, 19.477], [5.315, 3.534, 14.7], [9.074, 5.151, 21.866], [10.291, 4.83, 15.833], [2.073, 10.4, 21.868], [5.572, 5.152, 21.867], [5.572, 2.427, 22.062], [7.449, 9.012, 20.094], [5.572, 3.898, 23.45], [7.321, 6.563, 22.349], [3.902, 1.042, 19.991], [4.313, 6.463, 16.106], [10.013, 8.553, 12.863], [2.072, 2.426, 22.06], [0.654, 1.014, 20.269], [3.822, 2.751, 23.876], [3.822, 1.311, 22.351], [5.737, 10.023, 19.84], [7.322, 8.0, 23.877], [2.071, 5.152, 21.867], [2.072, 9.148, 23.451], [0.344, 3.741, 19.88], [1.806, 8.228, 18.585], [0.321, 6.562, 22.349], [5.573, 9.148, 23.452], [0.32, 1.312, 22.35], [2.071, 7.678, 22.058], [3.822, 10.442, 23.826], [9.138, 3.106, 18.191], [9.153, 5.955, 18.197], [2.036, 9.916, 19.664], [1.999, 5.662, 17.768], [7.321, 1.312, 22.351], [3.821, 6.563, 22.349], [5.729, 4.987, 19.83], [3.905, 2.488, 18.969], [2.575, 1.291, 14.457], [6.676, 6.698, 11.143], [3.946, 3.819, 20.12], [0.375, 6.277, 20.152], [3.769, 7.299, 18.142], [8.42, 1.947, 12.767], [8.597, 6.521, 16.143], [7.605, 4.362, 16.4], [8.901, 9.979, 20.051], [9.024, 2.848, 14.092], [2.43, 9.004, 15.563], [5.485, 8.984, 11.718], [0.197, 7.335, 16.494], [8.685, 8.505, 17.612], [6.812, 8.351, 10.735], [10.408, 9.079, 19.927], [4.471, 7.902, 14.032], [8.533, 5.032, 11.736], [2.727, 7.817, 14.313], [1.766, 0.39, 17.942], [7.922, 1.369, 16.438], [1.151, 5.887, 16.189]]}, "structure_after_r2SCAN": {"cell_angstrom": [10.5, 10.5, 29.0], "elements": "O Si Si O O O Si O O O O Si O Si Si O Si Si O O O Si Si O O O O O O O O O Si O O O Si Si O O O Si O O O O Si O Si O Si O O O O Si O O Si Si O O Si Si O O Si O Si O O O Hf O O Hf O O Hf O O O Hf Hf Hf O O Hf O O Hf O O Hf O O O Hf O O O O O O Hf Hf O O O O O O O O O O O Hf Hf O O O O O O Hf Hf O O Hf O O Hf Hf Hf O O O O Hf O Hf Hf Hf Ge O O O O Gd Ge Gd O Ge O O O O O Ge O O O Ge O O Ge", "tags": "11011110011110101111101110110111100101000000001100000110011111001001000012212211222112212211122211111112211121121222122111212212221122222111122111111111111111111111111", "positions_angstrom": [[1.184, 2.385, 9.602], [2.064, 8.32, 9.281], [0.545, 3.571, 8.722], [1.554, 1.67, 12.067], [10.484, 4.543, 9.861], [8.702, 0.209, 13.024], [5.565, 3.103, 13.1], [4.433, 6.752, 5.136], [5.133, 9.379, 5.631], [6.28, 8.925, 9.18], [4.834, 5.48, 9.35], [9.671, 5.613, 10.708], [10.562, 10.272, 14.902], [8.955, 9.348, 6.772], [5.598, 7.336, 15.243], [5.259, 4.156, 5.191], [0.79, 7.83, 11.909], [9.509, 9.599, 13.878], [2.254, 7.836, 12.61], [6.819, 6.246, 15.028], [9.585, 2.462, 11.458], [8.358, 6.497, 8.026], [4.268, 9.868, 11.046], [5.904, 4.531, 12.378], [4.126, 2.503, 12.621], [4.256, 7.725, 7.573], [8.938, 6.525, 9.546], [0.198, 6.349, 11.701], [6.817, 6.023, 7.949], [6.788, 2.116, 12.631], [8.489, 9.026, 10.547], [8.472, 8.774, 14.836], [6.124, 0.07, 9.207], [9.848, 2.943, 7.748], [9.446, 10.3, 7.986], [2.333, 6.074, 14.693], [4.066, 5.213, 5.569], [2.958, 1.392, 12.862], [5.896, 3.523, 7.602], [5.955, 1.586, 5.676], [10.474, 4.151, 5.459], [6.244, 3.152, 6.056], [1.408, 8.662, 7.809], [2.59, 8.597, 5.568], [10.284, 9.016, 5.846], [8.441, 7.936, 7.346], [6.973, 5.126, 11.338], [10.284, 0.342, 10.358], [6.064, 0.06, 6.29], [7.864, 3.404, 5.869], [1.165, 8.214, 6.276], [2.559, 4.74, 5.122], [1.379, 4.453, 7.625], [7.592, 0.72, 9.504], [3.448, 10.454, 12.295], [1.242, 4.994, 6.073], [0.971, 6.608, 6.105], [2.558, 6.756, 9.199], [0.433, 1.721, 10.901], [8.973, 10.309, 9.583], [5.052, 0.588, 10.293], [6.953, 4.245, 9.953], [9.262, 3.897, 6.534], [3.867, 6.323, 8.362], [3.29, 9.208, 9.905], [5.434, 0.229, 7.79], [4.122, 8.143, 5.975], [0.912, 8.422, 10.409], [6.134, 4.733, 8.663], [9.126, 5.378, 7.175], [7.634, 10.082, 6.133], [3.843, 5.244, 7.168], [1.722, 0.211, 15.791], [5.908, 7.48, 22.016], [5.907, 10.203, 21.822], [5.987, 4.658, 16.12], [9.408, 7.479, 22.014], [7.66, 4.993, 23.777], [2.374, 4.66, 19.708], [7.535, 3.499, 19.642], [9.41, 10.203, 21.823], [0.657, 2.552, 23.827], [9.408, 3.7, 23.404], [9.3, 4.605, 19.683], [10.711, 7.404, 18.519], [4.157, 4.994, 23.777], [9.406, 2.229, 22.014], [7.64, 1.823, 18.412], [4.157, 7.802, 23.829], [7.658, 2.552, 23.833], [7.834, 9.657, 16.59], [2.61, 2.825, 18.447], [7.407, 0.952, 20.249], [9.409, 8.949, 23.406], [0.659, 7.802, 23.829], [0.659, 10.244, 23.78], [0.631, 1.874, 16.508], [0.685, 1.895, 18.579], [5.628, 2.606, 17.933], [5.845, 5.514, 17.994], [7.666, 5.942, 20.263], [6.139, 8.503, 16.243], [4.061, 6.088, 20.092], [0.657, 4.994, 23.777], [2.409, 3.699, 23.404], [9.464, 2.911, 15.982], [9.38, 0.51, 18.722], [6.61, -0.016, 18.03], [7.658, 10.242, 23.78], [4.344, 8.917, 19.459], [5.5, 3.39, 14.698], [9.41, 4.953, 21.82], [10.597, 4.674, 15.815], [2.409, 10.202, 21.822], [5.909, 4.954, 21.821], [5.909, 2.229, 22.017], [7.768, 8.825, 20.06], [5.909, 3.7, 23.404], [7.658, 6.365, 22.304], [4.217, 0.862, 19.985], [4.597, 6.309, 16.045], [10.266, 8.601, 12.876], [2.409, 2.228, 22.015], [0.991, 0.846, 20.242], [4.158, 2.553, 23.83], [4.158, 1.113, 22.305], [6.064, 9.828, 19.816], [7.659, 7.801, 23.831], [2.407, 4.953, 21.821], [2.408, 8.949, 23.405], [0.65, 3.582, 19.833], [2.123, 8.068, 18.568], [0.657, 6.364, 22.303], [5.909, 8.95, 23.406], [0.657, 1.114, 22.304], [2.408, 7.48, 22.013], [4.158, 10.243, 23.781], [9.416, 2.983, 18.163], [9.448, 5.821, 18.169], [2.336, 9.753, 19.622], [2.322, 5.477, 17.741], [7.657, 1.114, 22.306], [4.158, 6.365, 22.303], [6.042, 4.815, 19.794], [4.219, 2.306, 18.954], [2.664, 1.249, 14.445], [6.686, 6.701, 11.151], [4.276, 3.642, 20.1], [0.704, 6.108, 20.111], [4.101, 7.138, 18.112], [8.525, 1.929, 12.754], [8.894, 6.403, 16.072], [7.894, 4.262, 16.331], [9.208, 9.819, 20.009], [9.107, 2.805, 14.104], [2.589, 8.928, 15.405], [5.483, 8.967, 11.684], [0.526, 7.18, 16.489], [8.985, 8.386, 17.535], [6.842, 8.353, 10.731], [10.72, 8.922, 19.872], [4.685, 7.777, 13.984], [8.544, 5.035, 11.743], [2.93, 7.694, 14.214], [2.028, 0.222, 17.903], [8.216, 1.232, 16.449], [1.468, 5.721, 16.164]]}, "run_times": ["melt and quench of 2 cells with the learned potential PET-MAD, 64 runs (167 atoms): 2,115 to 6,260 s each on 4 vCPUs (AMD EPYC, Intel Xeon).", "r²SCAN relaxation in VASP, 127 runs (167 atoms): 898 to 16,058 s each on 16 vCPUs (AMD EPYC, Intel Xeon).", "HSE06 single point in VASP, 4 runs (167 atoms): 1,691 to 2,529 s each on 16 vCPUs (AMD EPYC).", "r²SCAN relaxation in VASP, with no result as it passed its time limit: 24,004 s on 16 vCPUs (AMD EPYC)."]}